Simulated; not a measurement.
{"formula": "PbTiO3", "space_group": "P2_1/c", "property": "electric field gradients and quadrupole couplings", "method": {"name": "r²SCAN", "program": "dft", "known_error": "In our tests on 74 crystals, 83 quadrupole couplings of various elements lay typically 10% from the measured ones, and within 25% four times in five, though small ones can be far off."}, "notes": ["The gradients are for atoms at rest. Vzz is the tensor's principal value of largest size. A coupling is the size of eQVzz/h, for the isotope's tabulated quadrupole moment Q (Stone, IAEA, INDC(NDS)-0833, 2021). A site's number counts its element's sites in the structure's order.", "Spin–orbit coupling is left out, which can move the gradients at and beside Pb. In our tests it moved some heavy elements' by next to nothing, and Bi's in Bi₂Se₃ by over half.", "We haven't compared a gradient at Pb with measurement, so the known error doesn't cover it.", "The remaining notes are on the crystal's structure and ground state.", "The gap in r²SCAN is typically 20 to 30% too narrow, by our tests.", "With spin–orbit coupling a gap in r²SCAN is usually too narrow, so it needn't be nearer the real one than the gap without."], "caution": "The crystal's structure or ground state is in some doubt; see the notes after the results.", "structure": {"cell": {"a": 7.56, "b": 6.72, "c": 6.777, "beta": 113.45}, "sites": [["Pb", "4e", 0.0996, 0.2441, 0.0085], ["Ti", "4e", 0.3326, 0.631, 0.9206], ["O", "4e", 0.0609, 0.5485, 0.8186], ["O", "4e", 0.2968, 0.7395, 0.6565], ["O", "4e", 0.388, 0.1417, 0.4399]], "relaxed_in": "r²SCAN", "starting_structure": "a calculated one from the Alexandria database"}, "values": {"sites": {"Pb": {"Vzz_1e21_V_per_m2": 16.2, "asymmetry": 0.59}, "Ti": {"Vzz_1e21_V_per_m2": 4.02, "asymmetry": 0.64, "Vzz_axis": "along b (towards a neighbouring O)", "isotope": "49Ti", "quadrupole_coupling_size_MHz": 24.0, "highest_NQR_line_MHz": 4.92}, "O1": {"Vzz_1e21_V_per_m2": 3.08, "asymmetry": 0.17, "isotope": "17O", "quadrupole_coupling_size_MHz": 1.91, "highest_NQR_line_MHz": 0.569}, "O2": {"Vzz_1e21_V_per_m2": 2.31, "asymmetry": 0.63, "isotope": "17O", "quadrupole_coupling_size_MHz": 1.43, "highest_NQR_line_MHz": 0.402}, "O3": {"Vzz_1e21_V_per_m2": -1.46, "asymmetry": 0.54, "isotope": "17O", "quadrupole_coupling_size_MHz": 0.906, "highest_NQR_line_MHz": 0.259}}}, "ground_state": {"method": "r²SCAN", "program": "dft", "energy_above_hull_meV_per_atom": 123, "magnetic_order": "none"}, "notes_on_the_results": {"notes": ["The remaining notes are on the crystal's structure and ground state.", "The crystal lies 123 meV per atom above another structure of this formula, a measured one (COD 2107521) in space group P4mm."]}, "run_times": {"this_property": ["r²SCAN single point with electric field gradients (20 atoms, 120 k-points): 9 s on 16 vCPUs (AMD EPYC)."]}}